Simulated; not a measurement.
{"formula": "CaAs2P", "space_group": "P-1", "property": "electric field gradients and quadrupole couplings", "method": {"name": "r²SCAN", "program": "dft", "known_error": "These runs use's own PAW data, which differ from the ground state's."}, "notes": ["The gradients are for atoms at rest. Vzz is the tensor's principal value of largest size. A coupling is the size of eQVzz/h, for the isotope's tabulated quadrupole moment Q (Stone, IAEA, INDC(NDS)-0833, 2021). A site's number counts its element's sites in the structure's order."], "caution": "Some of these results are doubtful; see the notes after them.", "structure": {"cell": {"a": 5.846, "b": 5.788, "c": 5.871, "alpha": 80.14, "beta": 69.26, "gamma": 75.82}, "sites": [["Ca", "2i", 0.1449, 0.1865, 0.1474], ["As", "2i", 0.2845, 0.1018, 0.6062], ["As", "2i", 0.3151, 0.6414, 0.1113], ["P", "2i", 0.3049, 0.5022, 0.5103]], "relaxed_in": "r²SCAN", "starting_structure": "a calculated one, made by putting other elements into a structure from the Materials Project or the Crystallography Open Database and relaxing it with the learned potential PET-OMat"}, "values": {"sites": {"Ca": {"Vzz_1e21_V_per_m2": 1.73, "asymmetry": 0.85, "isotope": "43Ca", "quadrupole_coupling_size_MHz": 1.71, "highest_NQR_line_MHz": 0.338}, "As1": {"Vzz_1e21_V_per_m2": -31.0, "asymmetry": 0.55, "Vzz_axis": "at 89° to its shortest bond (to P)", "isotope": "75As", "quadrupole_coupling_size_MHz": 233, "highest_NQR_line_MHz": 122}, "As2": {"Vzz_1e21_V_per_m2": -30.2, "asymmetry": 0.52, "Vzz_axis": "at 90° to its shortest bond (to P)", "isotope": "75As", "quadrupole_coupling_size_MHz": 227, "highest_NQR_line_MHz": 118}, "P": {"Vzz_1e21_V_per_m2": -8.62, "asymmetry": 0.08}}}, "ground_state": {"method": "r²SCAN", "program": "dft", "energy_above_hull_meV_per_atom": 5, "magnetic_order": "none"}, "notes_on_the_results": {"notes": ["By Löwdin's projections in the DFT code, As1's p orbital along the axis of Vzz holds 1.57 electrons, and the two across it 1.03 each on average; As2's p orbital along the axis of Vzz holds 1.56 electrons, and the two across it 1.02 each on average. These counts move charge from anions to cations, so they compare only between sites with like neighbours, and to about 0.03 electron. In our tests such counts followed large changes of a gradient, but not always those of about 10%.", "At Ca and P, a coarser mesh of k-points may change the gradient by up to a quarter, or by 0.04 × 10²¹ V/m² where it is small.", "Where the asymmetry is near 1, Vzz's sign and axis say little.", "The remaining notes are on the crystal's structure and ground state.", "The ground state's bands, in r²SCAN, touch or overlap only slightly, and that functional can close a real gap."]}, "run_times": {"this_property": ["r²SCAN single point with electric field gradients (8 atoms, 2,352 k-points): 1.9 min on 16 vCPUs (Intel Xeon).", "r²SCAN single point with electric field gradients on a coarser k-mesh as a check (8 atoms, 1,170 k-points): 38 s on 16 vCPUs (Intel Xeon).", "r²SCAN single point (8 atoms, 560 k-points): 23 s on 16 vCPUs (AMD EPYC).", "Together these used 47 vCPU-minutes."]}}